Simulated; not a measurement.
{"material": "amorphous Si₈₉P₁₁ oxide", "nominal_atomic_percent": {"O": 67.27, "P": 3.6, "Si": 29.13}, "how_its_cells_were_made": "The learned potential PET-MAD-S 1.6 cooled 6 melts of about 100 atoms (starting temperature 4300 to 4400 K) at 95 to 98 K/ps, with its pressure corrected to DFT's, to 45% of their starting temperature, and then to 300 K in a few ps. VASP, in r²SCAN+rVV10 without spin, then relaxed each glass's atoms and volume at 0 K. Springs kept the hot anions from pairing. So fast a quench leaves more disorder than a real glass has, and the composition may really crystallise or unmix.", "cell": "Number 3 of 6. One cell's values scatter about the glass's.", "atoms_in_the_cell": {"O": 68, "P": 4, "Si": 29}, "structure": {"method": "A learned potential's quench, last relaxed in r²SCAN+rVV10 by our DFT code.", "cubic_cell_side_angstrom": 11.205, "positions_angstrom": {"O": [[0.71, 7.76, 11.02], [9.3, 4.73, 6.04], [8.05, 5.66, 10.89], [6.52, 9.75, 5.5], [8.27, 10.03, 1.41], [1.92, 0.16, 8.32], [7.32, 7.46, 1.51], [0.59, 4.1, 5.7], [5.58, 2.76, 3.2], [9.9, 7.99, 1.67], [5.25, 4.72, 8.07], [2.65, 9.55, 10.7], [11.16, 1.74, 9.59], [10.75, 1.98, 4.58], [1.17, 7.47, 2.32], [3.92, 2.67, 8.34], [2.35, 10.76, 5.84], [9.2, 3.33, 10.73], [8.83, 4.47, 1.91], [5.59, 6.39, 10.93], [2.98, 9.29, 2.79], [6.78, 3.61, 0.8], [3.81, 4.51, 0.63], [3.14, 6.93, 3.95], [4.02, 0.39, 9.98], [11.01, 3.12, 2.2], [6.15, 1.53, 8.86], [7.03, 6.92, 8.42], [3.68, 0.57, 3.25], [0.26, 8.89, 7.01], [4.71, 2.19, 0.86], [6.83, 5.66, 6.3], [7.62, 8.25, 10.4], [3.16, 7.08, 0.48], [9.32, 8.45, 8.47], [4.95, 6.25, 2.19], [7.37, 0.72, 6.72], [7.97, 8.71, 3.58], [2.23, 7.25, 6.6], [1.09, 0.96, 2.72], [9.58, 0.84, 2.56], [5.55, 9.86, 3.11], [3.02, 4.51, 6.86], [7.24, 3.67, 4.8], [1.16, 8.54, 4.6], [9.23, 0.77, 0.01], [10.56, 10.88, 8.26], [5.01, 3.07, 6.07], [5.11, 9.28, 10.2], [4.29, 10.65, 0.99], [2.16, 2.21, 4.78], [8.74, 1.59, 8.81], [4.87, 5.01, 4.43], [4.7, 7.17, 7.35], [7.54, 3.32, 7.37], [0.51, 1.82, 6.99], [5.68, 7.54, 4.36], [10.52, 5.26, 3.72], [2.41, 2.54, 11.07], [9.04, 9.92, 6.34], [2.66, 7.32, 9.18], [7.06, 9.61, 8.05], [4.23, 0.32, 7.38], [11.04, 5.62, 1.16], [2.88, 2.93, 2.36], [11.0, 6.63, 5.85], [3.29, 9.36, 7.78], [7.1, 1.17, 1.66]], "P": [[4.21, 3.8, 7.28], [2.87, 10.74, 7.21], [3.36, 3.02, 0.85], [4.1, 10.2, 10.72]], "Si": [[3.23, 7.73, 7.73], [4.12, 10.38, 2.59], [0.86, 7.81, 6.0], [10.4, 4.62, 2.26], [7.77, 4.35, 6.16], [7.1, 6.94, 11.2], [4.66, 6.45, 3.76], [8.41, 8.55, 2.02], [0.75, 2.51, 5.55], [2.13, 8.07, 3.42], [4.37, 6.04, 0.73], [2.28, 7.92, 10.63], [7.45, 1.81, 7.91], [10.67, 5.17, 5.32], [5.92, 6.15, 7.55], [6.1, 2.44, 1.69], [7.49, 10.31, 6.64], [8.53, 0.41, 1.41], [2.46, 1.62, 3.3], [10.87, 1.7, 2.98], [4.59, 1.22, 8.7], [7.74, 8.34, 8.81], [9.62, 1.88, 10.11], [0.05, 7.23, 1.21], [0.43, 0.88, 8.29], [8.22, 4.25, 0.44], [10.09, 9.52, 7.52], [5.63, 3.61, 4.59], [6.44, 8.94, 4.12]]}}, "density": {"method": "The volume that VASP's r²SCAN+rVV10 gave after the learned potential's quench.", "known_error": "It was 4% from the measured density (root mean square) in 45 oxide glasses and dense films.", "g_per_cm3": 2.39}, "thermal_conductivity": {"method": "Calculated by the harmonic theory of Allen and Feldman, in r²SCAN+rVV10 without spin, by our plane-wave PAW DFT code. That relaxed the cell's atoms again at its volume, to 0.003 eV/Å, and found its force constants by perturbation theory, at 500 eV and Γ. They were interpolated to 4×4×4 wavevectors, with the long-ranged forces of the Born charges. A mode's diffusivity sums its couplings to the others by the heat flux, and we gave that sum's delta function a Gaussian's standard deviation of 1.5 meV, which is four spacings of the lower half of the modes. The modes have Bose–Einstein statistics, and the structure is frozen at every temperature. Anharmonicity, the long free paths of sound waves, any electrons' heat and a film's interfaces are left out.", "known_error": "It usually reads low, and it failed its check on films. For about 55 bulk oxide glasses at room temperature, it gave a median 0.8 of the measured value, and 0.65 to 1.1 for eight in ten. About a quarter of those were measured as diffusivities, which we multiplied by our own heat capacities. For 19 oxide and nitride films the median was 0.8 too, but that range was 0.5 to 1.6, and it predicted the changes between one laboratory's films no better than assuming none. In–Zn and In–Ga–Zn oxides read 0.45 to 0.75, and no oxide of Hf or Zr could be checked. Other temperatures are nearly unchecked, and the cold values can be much lower still, as Si₃N₄'s was at 100 K.", "at_300_k_w_per_m_k": 1.01, "along_x_y_and_z_at_300_k_w_per_m_k": [1.05, 1.1, 0.867], "by_temperature_w_per_m_k": {"100 K": 0.503, "150 K": 0.695, "200 K": 0.831, "250 K": 0.93, "300 K": 1.01, "400 K": 1.11, "500 K": 1.17, "600 K": 1.22}}, "dielectric_response": {"method": "Perturbation theory in r²SCAN+rVV10 by our DFT code, on a shifted 2×2×2 mesh, with the ions' part from the harmonic modes at Γ. One soft mode can dominate that part in a cell.", "known_error": "These weren't themselves checked against measurements. In 356 oxide cells both constants were a median 2% above those of a method in VASP, whose static constant erred by about 25% against measured oxides. That one was 1.6 to 1.8 times too high for five of nine films with much La or Zr, and only 0.4 to 0.6 of the four highest measured constants, those of Nb₂O₅, SrTa₂O₆, LaLuO₃ and a bismuth borate.", "electronic_dielectric_constant": 2.24, "static_dielectric_constant": 4.16, "mean_born_charges_e": {"O": -1.61, "P": 3.39, "Si": 3.3}}, "run_times": ["r²SCAN+rVV10 relaxation, perturbation theory with a field and Allen–Feldman sums in our DFT code (101 atoms): 367 s on 16 vCPUs (AMD EPYC)."]}